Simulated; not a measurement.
{"property": "core-level binding energies and their shifts (XPS)", "surface": "dried amorphous SiO₂, with strained, exposed Si and 1.4 free OH per nm²", "species": "Si(OEt)4 (tetraethoxysilane), after a reaction on the surface. It is split into C6H15O3Si (bonded to the surface's O) and C2H5O (bonded to the surface's Si). Within the adsorbate 1 Si–O bond opened. Within the slab 1 Si–O bond opened.", "structure_from": "r²SCAN+rVV10 in our DFT code relaxed it, after a search with a learned potential. That search was for the whole adsorbate and met this product on the way, so other products may lie lower, and the barrier to it wasn't calculated.", "series": ["Core levels of the products of the adsorption of the compounds SiX4 on dried amorphous SiO₂, with strained, exposed Si and 1.4 free OH per nm², changing the ligands", "Core levels of the products of the adsorption of Si(OEt)4 on amorphous SiO₂, changing how the surface is ended"], "slab": "The slab was cut from a glass that the learned potential PET-MAD-S 1.6 quenched from the melt, and that r²SCAN+rVV10 relaxed to zero stress. Its lower part is held, and the cut bonds there are capped with H or OH. That potential chose which silanols to condense, and annealed the top, and r²SCAN+rVV10 then chose among several forms. Here its cell has 62 O, 30 Si, 28 H and 8 C in all, on 1.45 nm², which makes 0.69 of the added species per nm². This is one patch of 1.5 nm² of one glass, whose sites differ from each other and from other patches'. It has strained small rings, and hollows about 5 Å deep. Its two silanols are a vicinal pair, with no hydrogen bond. One top Si is strongly flattened, and may be unusually reactive. The clean face is metastable, as a rearranged form of a slab of 95 atoms lies about 2.4 eV lower in r²SCAN+rVV10.", "definition": "A binding energy is the energy that takes one electron out of that atom's core shell, with the other electrons relaxed and the nuclei held, as in the main line of an X-ray photoelectron spectrum (XPS). It counts from the clean face's vacuum level, with the substrate's own lines held where they are on the clean face, as spectra are aligned in practice. A measured spectrum counts from the sample's Fermi level, and so lies several eV lower, so it's the distances between the lines here, the substrate's included, that compare with one. A shift is this line less the other, so that a positive one is a higher binding energy. Its initial-state part is the change in the depth of the shell's Kohn–Sham level without a hole, and its final-state part is the rest, which is negative where the hole is better screened. Satellites, multiplets and vibrations are left out.", "method": "Plane-wave PAW DFT in VASP 6.6.1, in r²SCAN, HSE06 and PBEsol, all on that one structure, with a cutoff of 450 eV, real-space projectors, Gaussian smearing of 0.05 eV, the Γ point, and the Coulomb kernel cut off across the vacuum. The PAW files are O, Si_GW, H and C. Each energy is the difference of two self-consistent total energies, with and without the hole (ΔSCF). The hole is spherical and has no spin, and the rest of the core is frozen. The runs have no spin. The electron leaves the slab. Our own classical correction turns the thin slab, with a hole in every cell, into a thick solid with one hole. It treats the hole as a charge in a layered dielectric (after Komsa and Pasquarello, Phys. Rev. Lett. 110, 095505, 2013), whose permittivity is the slab's own answer to a field in r²SCAN. With a hole the bands' fillings are held, with few or no empty bands, so VASP's warnings of too few bands and of their order are expected. The energy is minimised until a step gains under 3 meV, or for at most 16 steps (twice, if those still gain over 30), in PBEsol from the ground state's orbitals, and then in each other functional from the last one's. That aims at the state which grows out of the ground state, though where the hole pulls an empty level down, electrons can drift into it. Charges are Bader's, from critic2, and count the hole's own. They're only a rough guide to a shift, since a hole makes its atom's basin swell, and the border between two atoms of one element moves easily. So a species' gain of Bader electrons overstates what the hole draws from the slab, most of all where its atom is bonded to the surface. A bond here is a distance within about 0.4 Å of the sum of two covalent radii. For H that is 0.3 Å, so a line's fragment may be named without an H that bridges to the surface.", "scale": "The calculation gives only differences, so each functional is made to match one measured line of each element, which no shift depends on: Si 2p3/2 at 107.1 eV in SiH4 gas (our estimate from the 107.3 eV that Ozaki et al., 2016 give for Si 2p, which we take for the doublet's centre); O 1s at 539.9 eV in H2O gas (as given by Ozaki et al., 2016); C 1s at 290.84 eV in CH4 gas (as given by Wang and Chong, 2025).", "known_errors": "Our lab check was on OH, water and small molecules on oxides, half of them on TiO₂. r²SCAN missed 14 measured shifts between two lines of one element in one sample by 0.30 eV on average, or 11% of their mean size (HSE06 by 0.31 eV and PBEsol by 0.29 eV), and by 1.1 at most, and had the right sign in 14 of the 14 of 0.2 eV or more. It missed 4 distances between lines of unlike elements by 0.34 eV on average, or 0.16% (HSE06 by 0.26 eV and PBEsol by 0.53 eV), and by 0.5 at most. That met our own marks. It had no case like this one, with such a species on this sort of substrate, so these values' errors may be larger. On the molecules by which we chose the PAW files, r²SCAN's shifts differed on average from those of all-electron PySCF, whose whole core relaxes, by 0.18 eV for Si (7%; 6 molecules; 0.11 eV in the final-state part alone), 0.03 eV for O (2%; 8 molecules; 0.05 eV in the final-state part alone) and 0.05 eV for C (1%; 10 molecules; 0.03 eV in the final-state part alone). In tests on a few insulators and semiconductors, a line moved by 0.03 eV on average and 0.16 at most with the holes twice as far apart, at the same coverage (21 holes, in PBEsol); by 0.03 eV on average and 0.10 at most with a thicker slab (9 holes, in PBEsol); by 0.01 eV on average and 0.08 at most with a finer k-mesh (15 holes, in PBEsol); by 0.03 eV on average and 0.13 at most with a cutoff of 600 eV and exact projectors (9 holes, in r²SCAN). Between our thin slabs of one compound, the distance of the substrate's own lines from each other varies by up to about 0.4 eV (0.7 in SrTiO₃). No shift of a surface species from a free molecule was checked against measurements, and such a one also has the error of the face's vacuum level. The lines are for this coverage, and include the field of the species in the other cells. In three PBEsol tests outside metals, a quarter of the coverage moved a line by 0.14 to 0.37 eV, or 14 to 27% of the species' change to the vacuum level. A line also depends on its structure: bonds 0.02 Å shorter moved one molecule's Hf 4f by 0.22 eV.", "substrate": {"about": "Its own lines are of a hole on one atom near the clean slab's middle, which is only 5 Å under its outermost atoms, moved by their initial-state shifts to the mean of that element's atoms there.", "binding_energy_eV": {"Si 2p3/2": {"r²SCAN": 108.81, "HSE06": 108.85, "PBEsol": 108.57}, "O 1s": {"r²SCAN": 538.17, "HSE06": 538.16, "PBEsol": 538.18}}, "standard_deviation_of_those_atoms'_levels_in_r²SCAN_eV": {"Si": 0.18, "O": 0.16}, "electronic_permittivity_in_the_slab's_middle_in_r²SCAN": 2.3, "change_of_the_vacuum_level_from_the_clean_face's_in_r²SCAN_eV": -0.72}, "lines": [{"line": "Si 2p3/2", "atom": "Si1", "which_is": "Si in C6H15O3Si, bonded to 3 O, and to O of the surface", "atoms_like_it_with_itself": 1, "bond_lengths_ang": {"O": [1.62, 1.62, 1.63], "surface O": [1.64]}, "height_over_the_clean_face's_outermost_heavy_atom_ang": 0.9, "binding_energy_eV": {"r²SCAN": 108.24, "HSE06": 108.29, "PBEsol": 108.04}, "shifts": [{"from": "the substrate's own line", "eV": {"r²SCAN": -0.57, "HSE06": -0.56, "PBEsol": -0.53}, "initial-state_part_in_r²SCAN_eV": -0.56, "final-state_part_in_r²SCAN_eV": -0.01}, {"from": "free Si(OEt)4's Si bonded to 4 O", "eV": {"r²SCAN": 0.74, "HSE06": 0.75, "PBEsol": 0.68}, "initial-state_part_in_r²SCAN_eV": 1.4, "final-state_part_in_r²SCAN_eV": -0.66}], "in_r²SCAN": {"bader_charge_without_and_with_the_hole_e": [3.21, 3.44], "species'_gain_of_bader_electrons_with_the_hole": 0.22, "correction_for_the_hole's_images_already_included_eV": 2.44}}, {"line": "O 1s", "atom": "O2", "which_is": "O in C2H5O, bonded to C, and to Si of the surface", "atoms_like_it_with_itself": 1, "bond_lengths_ang": {"C": [1.43], "surface Si": [1.62]}, "height_over_the_clean_face's_outermost_heavy_atom_ang": 0.0, "binding_energy_eV": {"r²SCAN": 537.82, "HSE06": 537.8, "PBEsol": 537.89}, "shifts": [{"from": "the substrate's own line", "eV": {"r²SCAN": -0.35, "HSE06": -0.36, "PBEsol": -0.28}, "initial-state_part_in_r²SCAN_eV": -0.19, "final-state_part_in_r²SCAN_eV": -0.16}, {"from": "free Si(OEt)4's O bonded to C and Si", "eV": {"r²SCAN": 0.26, "HSE06": 0.26, "PBEsol": 0.23}, "initial-state_part_in_r²SCAN_eV": 1.02, "final-state_part_in_r²SCAN_eV": -0.76}], "in_r²SCAN": {"bader_charge_without_and_with_the_hole_e": [-1.4, -0.8], "species'_gain_of_bader_electrons_with_the_hole": 0.15, "correction_for_the_hole's_images_already_included_eV": 2.35}}, {"line": "C 1s", "atom": "C3", "which_is": "C in C6H15O3Si, bonded to 2 H, O and C", "atoms_like_it_with_itself": 3, "bond_lengths_ang": {"H": [1.1, 1.1], "O": [1.43], "C": [1.51]}, "height_over_the_clean_face's_outermost_heavy_atom_ang": 2.5, "binding_energy_eV": {"r²SCAN": 292.34, "HSE06": 292.39, "PBEsol": 292.28}, "shifts": [{"from": "free Si(OEt)4's C bonded to 2 H, O and C", "eV": {"r²SCAN": 0.34, "HSE06": 0.35, "PBEsol": 0.29}, "initial-state_part_in_r²SCAN_eV": 0.97, "final-state_part_in_r²SCAN_eV": -0.63}], "in_r²SCAN": {"bader_charge_without_and_with_the_hole_e": [0.48, -0.57], "species'_gain_of_bader_electrons_with_the_hole": 0.07, "range_of_the_like_atoms'_initial-state_shifts_from_this_one_eV": [-0.25, 0.01], "correction_for_the_hole's_images_already_included_eV": 2.58}}, {"line": "O 1s", "atom": "O4", "which_is": "O in C6H15O3Si, bonded to C and Si", "atoms_like_it_with_itself": 2, "bond_lengths_ang": {"C": [1.43], "Si": [1.63]}, "height_over_the_clean_face's_outermost_heavy_atom_ang": 1.4, "binding_energy_eV": {"r²SCAN": 537.66, "HSE06": 537.64, "PBEsol": 537.73}, "shifts": [{"from": "the substrate's own line", "eV": {"r²SCAN": -0.51, "HSE06": -0.52, "PBEsol": -0.44}, "initial-state_part_in_r²SCAN_eV": -0.48, "final-state_part_in_r²SCAN_eV": -0.03}, {"from": "free Si(OEt)4's O bonded to C and Si", "eV": {"r²SCAN": 0.1, "HSE06": 0.1, "PBEsol": 0.07}, "initial-state_part_in_r²SCAN_eV": 0.74, "final-state_part_in_r²SCAN_eV": -0.64}], "in_r²SCAN": {"bader_charge_without_and_with_the_hole_e": [-1.39, -0.79], "species'_gain_of_bader_electrons_with_the_hole": 0.09, "range_of_the_like_atoms'_initial-state_shifts_from_this_one_eV": [0.0, 0.18], "correction_for_the_hole's_images_already_included_eV": 2.49}}, {"line": "O 1s", "atom": "O5", "which_is": "O in C6H15O3Si, bonded to C and Si", "atoms_like_it_with_itself": 1, "bond_lengths_ang": {"C": [1.44], "Si": [1.62]}, "hydrogen_bonds": ["accepted from O, 1.69 Å from the H"], "height_over_the_clean_face's_outermost_heavy_atom_ang": 0.3, "binding_energy_eV": {"r²SCAN": 538.18, "HSE06": 538.15, "PBEsol": 538.25}, "shifts": [{"from": "the substrate's own line", "eV": {"r²SCAN": 0.01, "HSE06": -0.01, "PBEsol": 0.07}, "initial-state_part_in_r²SCAN_eV": 0.16, "final-state_part_in_r²SCAN_eV": -0.15}, {"from": "free Si(OEt)4's O bonded to C and Si", "eV": {"r²SCAN": 0.62, "HSE06": 0.61, "PBEsol": 0.58}, "initial-state_part_in_r²SCAN_eV": 1.38, "final-state_part_in_r²SCAN_eV": -0.76}], "in_r²SCAN": {"bader_charge_without_and_with_the_hole_e": [-1.4, -0.8], "species'_gain_of_bader_electrons_with_the_hole": 0.11, "correction_for_the_hole's_images_already_included_eV": 2.4}}, {"line": "C 1s", "atom": "C6", "which_is": "C in C2H5O, bonded to 3 H and C", "atoms_like_it_with_itself": 1, "bond_lengths_ang": {"H": [1.09, 1.09, 1.09], "C": [1.51]}, "height_over_the_clean_face's_outermost_heavy_atom_ang": 1.0, "binding_energy_eV": {"r²SCAN": 290.61, "HSE06": 290.64, "PBEsol": 290.58}, "shifts": [{"from": "free Si(OEt)4's C bonded to 3 H and C", "eV": {"r²SCAN": 0.18, "HSE06": 0.2, "PBEsol": 0.14}, "initial-state_part_in_r²SCAN_eV": 0.97, "final-state_part_in_r²SCAN_eV": -0.79}], "in_r²SCAN": {"bader_charge_without_and_with_the_hole_e": [0.04, -1.11], "species'_gain_of_bader_electrons_with_the_hole": 0.07, "correction_for_the_hole's_images_already_included_eV": 2.42}}, {"line": "C 1s", "atom": "C7", "which_is": "C in C2H5O, bonded to 2 H, O and C", "atoms_like_it_with_itself": 1, "bond_lengths_ang": {"H": [1.09, 1.1], "O": [1.43], "C": [1.51]}, "height_over_the_clean_face's_outermost_heavy_atom_ang": 0.7, "binding_energy_eV": {"r²SCAN": 292.23, "HSE06": 292.27, "PBEsol": 292.16}, "shifts": [{"from": "free Si(OEt)4's C bonded to 2 H, O and C", "eV": {"r²SCAN": 0.23, "HSE06": 0.23, "PBEsol": 0.17}, "initial-state_part_in_r²SCAN_eV": 1.02, "final-state_part_in_r²SCAN_eV": -0.79}], "in_r²SCAN": {"bader_charge_without_and_with_the_hole_e": [0.51, -0.54], "species'_gain_of_bader_electrons_with_the_hole": 0.1, "correction_for_the_hole's_images_already_included_eV": 2.4}}, {"line": "C 1s", "atom": "C8", "which_is": "C in C6H15O3Si, bonded to 3 H and C", "atoms_like_it_with_itself": 3, "bond_lengths_ang": {"H": [1.09, 1.09, 1.09], "C": [1.51]}, "height_over_the_clean_face's_outermost_heavy_atom_ang": 1.3, "binding_energy_eV": {"r²SCAN": 290.67, "HSE06": 290.68, "PBEsol": 290.64}, "shifts": [{"from": "free Si(OEt)4's C bonded to 3 H and C", "eV": {"r²SCAN": 0.24, "HSE06": 0.24, "PBEsol": 0.19}, "initial-state_part_in_r²SCAN_eV": 0.81, "final-state_part_in_r²SCAN_eV": -0.57}], "in_r²SCAN": {"bader_charge_without_and_with_the_hole_e": [0.11, -1.13], "species'_gain_of_bader_electrons_with_the_hole": 0.06, "range_of_the_like_atoms'_initial-state_shifts_from_this_one_eV": [-0.18, 0.11], "correction_for_the_hole's_images_already_included_eV": 2.46}}, {"line": "Si 2p3/2", "atom": "Si9", "which_is": "surface Si bonded to 3 O, and to O of the species", "atoms_like_it_with_itself": 1, "bond_lengths_ang": {"O": [1.64, 1.65, 1.67], "species O": [1.62]}, "height_over_the_clean_face's_outermost_heavy_atom_ang": -1.5, "binding_energy_eV": {"r²SCAN": 109.03, "HSE06": 109.1, "PBEsol": 108.78}, "shifts": [{"from": "the substrate's own line", "eV": {"r²SCAN": 0.22, "HSE06": 0.24, "PBEsol": 0.21}, "initial-state_part_in_r²SCAN_eV": 0.33, "final-state_part_in_r²SCAN_eV": -0.11}], "in_r²SCAN": {"bader_charge_without_and_with_the_hole_e": [3.23, 3.45], "correction_for_the_hole's_images_already_included_eV": 2.27}}, {"line": "O 1s", "atom": "O10", "which_is": "surface O bonded to Si, and to Si of the species", "atoms_like_it_with_itself": 1, "bond_lengths_ang": {"Si": [1.62], "species Si": [1.64]}, "height_over_the_clean_face's_outermost_heavy_atom_ang": -0.3, "binding_energy_eV": {"r²SCAN": 537.99, "HSE06": 537.96, "PBEsol": 538.0}, "shifts": [{"from": "the substrate's own line", "eV": {"r²SCAN": -0.18, "HSE06": -0.2, "PBEsol": -0.18}, "initial-state_part_in_r²SCAN_eV": 0.01, "final-state_part_in_r²SCAN_eV": -0.19}], "in_r²SCAN": {"bader_charge_without_and_with_the_hole_e": [-1.62, -0.91], "correction_for_the_hole's_images_already_included_eV": 2.35}}], "agreement_of_the_functionals": {"shifts_whose_sign_they_agree_on": 12, "shifts_whose_sign_they_disagree_on": 0, "other_shifts_within_0.1_eV_of_zero_in_one_or_more": 2, "their_mean_span": "0.05 eV, or 16% of the shifts' mean size"}, "clean_face's_top_atoms'_binding_energies_in_r²SCAN_eV": ["O bonded to H and Si, 0.3 Å deep: 538.64", "Si bonded to 4 O, 1.1 Å deep: 109.34", "O bonded to 2 Si, 1.6 Å deep: 537.91"], "structure": {"about": "In Å, with z along the outward normal. The atoms with lines are numbered, and the rest of the species and the slab's nearest atoms follow.", "cell_ang": [[12.048, 0.0, 0.0], [-0.184, 12.041, 0.0], [0.0, 0.0, 25.0]], "atoms": ["Si1 0.00 0.00 0.00", "O2 0.43 -2.62 -0.85", "C3 -1.21 -1.67 1.69", "O4 -0.47 1.47 0.51", "O5 1.50 0.23 -0.57", "C6 0.26 -4.87 0.10", "C7 1.11 -3.64 -0.12", "C8 3.45 -0.80 0.45", "Si9 -0.06 -2.75 -2.39", "O10 -1.05 -0.42 -1.18", "C 2.68 -0.55 -0.83", "H 2.84 -1.35 1.17", "H 3.75 0.15 0.91", "H 4.35 -1.38 0.24", "H 2.40 -1.48 -1.32", "H 3.28 0.04 -1.53", "H 0.80 -5.59 0.72", "H -0.68 -4.62 0.59", "H 0.05 -5.36 -0.86", "H 1.37 -3.18 0.84", "H 2.05 -3.90 -0.63", "C -0.94 -2.45 2.95", "O -0.01 -1.01 1.27", "H -0.17 -3.20 2.77", "H -0.59 -1.79 3.74", "H -1.84 -2.96 3.28", "H -1.56 -2.33 0.88", "H -2.00 -0.92 1.87", "C -0.49 3.47 1.82", "C 0.07 2.08 1.68", "H -1.58 3.45 1.85", "H -0.11 3.95 2.72", "H -0.19 4.08 0.96", "H 1.17 2.11 1.61", "H -0.19 1.47 2.55", "Si -2.35 0.14 -1.99", "O 0.85 -3.99 -2.96", "O 0.42 -1.44 -3.26", "O -1.70 -3.04 -2.30", "H 1.99 1.84 -0.64", "O -2.30 1.72 -1.57", "H -2.09 5.13 -1.20", "O -3.43 -1.16 -1.82", "O 2.37 2.74 -0.73", "O 0.03 3.53 -1.69", "O -2.51 0.29 -3.59", "O 2.39 5.19 -1.50", "O -1.30 -4.36 -4.68", "Si 2.04 -4.30 -4.03", "O -1.62 -1.78 -4.95", "O 4.10 1.78 -4.02", "O -2.46 4.25 -1.26", "Si 0.74 -0.68 -4.67", "Si -1.55 3.13 -2.01", "Si -3.33 -2.69 -2.44", "O 4.53 -0.88 -4.49", "Si 1.65 3.71 -1.80", "O 2.13 0.15 -4.67", "O 2.92 -2.96 -4.29"]}, "run_times": ["the ground state of a slab in VASP, in PBEsol and then r²SCAN and then HSE06, with its answer to a field (128 atoms): 866 s on 16 vCPUs (AMD EPYC).", "a core hole of a slab in VASP, in PBEsol and then r²SCAN and then HSE06, 10 runs (128 atoms): 448 to 974 s each on 16 vCPUs (AMD EPYC, Intel Xeon)."]}